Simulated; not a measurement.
{"formula": "Cs2Ge4O7", "space_group": "P-3m1", "property": "refractive index and optical absorption", "method": {"name": "r²SCAN by independent particles, moved to HSE06's gap, without excitons, local fields, phonons or spin–orbit coupling", "program": "dft", "known_error": "In our tests on 54 crystals with direct gaps over 1.2 eV, it missed the refractive index measured below the gap by 3% on average, while Abbe numbers were about a quarter too high, and absorption near the edge was often only half the measured."}, "notes": ["Coordinates of k are in the reciprocal axes of the conventional cell.", "The remaining notes are on the crystal's structure and ground state.", "The gap in r²SCAN is typically 20 to 30% too narrow, by our tests."], "structure": {"cell": {"a": 5.615, "c": 8.933}, "sites": [["Cs", "2d", "1/3", "2/3", 0.401], ["Ge", "2c", 0, 0, 0.1937], ["Ge", "2d", "1/3", "2/3", 0.8597], ["O", "1a", 0, 0, 0], ["O", "6i", 0.1698, 0.8302, 0.7387]], "relaxed_in": "r²SCAN", "starting_structure": "a guess, made by putting other elements into another crystal's structure, and relaxing or resizing it with learned potentials"}, "values": {"refractive_index_at_long_wavelengths": 1.8, "electronic_permittivity": 3.24, "refractive_index_at_589_nm": 1.84, "refractive_index_at_589_nm_by_polarisation": {"across c": 1.86, "along c": 1.81}, "birefringence_at_long_wavelengths": 0.044, "birefringence_at_589_nm": 0.053, "abbe_number": 27, "onset_of_direct_absorption_at_1_per_μm_eV": 4.61, "onset_above_band_gap_eV": 0.15, "onset_of_direct_absorption_at_10_per_μm_eV": 4.7, "direct_absorption_at_589_nm_per_μm": 0, "efficiency_of_an_ideal_solar_cell_0.5_μm_thick_by_direct_absorption_percent": 0.0}, "ground_state": {"method": "r²SCAN", "program": "dft", "energy_above_hull_meV_per_atom": 0, "magnetic_order": "none"}, "notes_on_the_results": {"notes": ["Every transition is moved up by 0.73 eV, which makes the least direct gap 4.61 eV, as in HSE06. The band gap in HSE06 is 4.46 eV, and without phonons nothing is absorbed between the two.", "The transition across r²SCAN's least direct gap, at a point near k = (0.31, 0.31, 0), is weak: its Kane energy 2|p|²/m is 0.99 eV, as a mean over polarisations (1.5 across c and 0.00 along c). The first transition at that point whose mean Kane energy is 1 eV or more lies 1.74 eV higher. But absorption is strong just above that gap, so the transition across the least direct gap doesn't describe the edge.", "The polarisations' onsets lie close together: their spread, from where one reaches 1 per μm to where all do, is 0.01 eV.", "Up to 12 eV, the mean ε₂, smoothed by 0.1 eV, has 5 peaks, of which the lowest in energy and the most prominent are 2.9 at 4.9 eV, 2.7 at 5.9 eV, 3.1 at 9.4 eV and 2.5 at 11.1 eV.", "The onsets share the error of HSE06's gap. In our tests on crystals other than halides to which it gave 4 to 6 eV, HSE06 missed 14 measured band gaps by 0.4 eV on average, nearly always too narrow, and 28 edges of absorption by as much, either way."]}, "run_times": {"this_property": ["HSE06 single point with band energies (13 atoms, 36 k-points, bands at 5 k-points): 21 s on 16 vCPUs (AMD EPYC).", "r²SCAN single point with independent-particle optics (13 atoms, 100 k-points, 107 bands, k·p interpolation between the k-points): 30 s on 4 vCPUs (AMD EPYC).", "r²SCAN single point with independent-particle optics (13 atoms, 100 k-points, 1 k-point for the optics, 26 empty bands): 12 s on 4 vCPUs (AMD EPYC).", "Together these used 8.4 vCPU-minutes."]}}